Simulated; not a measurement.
{"formula": "ScNiRu", "space_group": "Imma", "property": "orbital make-up of the electronic states", "method": {"name": "r²SCAN, with Löwdin's projections of the states", "program": "our DFT code", "known_error": "In our tests on 61 crystals, our DFT code and VASP agreed within 0.05 eV on a centre and 1 point on a share nine times in ten, but another choice of orbitals often changes a share by 10 to 60% of itself, and typically moves a centre by 0.1 eV, or by 0.3 for an early metal's d and 0.7 for a metal's p."}, "notes": ["Our DFT code projects the states on free atoms' orbitals, made orthogonal by Löwdin's method, and our own script averages over energy, so counts and shares are approximate.", "A shell's centre is the mean energy of the middle 80% of its filled states, over all its element's atoms, and its marks are the means around their 10% and 90% points. Its count includes its share of the bonds, so a formally empty shell has one too.", "Energies are from the Fermi level, and states are counted down to −12 eV, or −17 for Sc 3d. A shell may have gaps between its marks, so its centre is a mean and needn't be a level. Weight in a distant band can pull a mark far out, and the centre too.", "Densities of states are of both spins, and are converged to about 5%, except beside narrow peaks and in dips. Those at the Fermi level are averaged over about 0.1 eV, so beside a steep edge they take in its tail.", "The rest of the states lies in shells that aren't named, such as most elements' outer s, or in no orbital, as between the atoms. Most metals' empty p shells aren't projected on, so their neighbours' counts and shares take in part of that weight.", "The d shell of Sc is wide enough to take in part of the neighbours' states, so its weight in the filled states and at the Fermi level can be too high."], "values": {"filled_shells": {"Sc 3d": {"electrons_per_atom": 1.8, "centre_eV": -2.25, "lower_mark_eV": -4.4, "upper_mark_eV": -0.5}, "Ni 3d": {"electrons_per_atom": 8.8, "centre_eV": -2.08, "lower_mark_eV": -3.6, "upper_mark_eV": -0.7}, "Ru 4d": {"electrons_per_atom": 7.4, "centre_eV": -2.84, "lower_mark_eV": -4.7, "upper_mark_eV": -0.7}}, "states_at_the_fermi_level_per_eV_per_atom": 0.81, "mean_states_per_eV_per_atom_in_ranges_from_the_fermi_level": {"−1.5 to 0 eV": 1.21, "−0.3 to 0 eV": 0.79, "0 to 0.3 eV": 0.68, "0 to 1.5 eV": 0.83}, "shares_at_the_fermi_level_percent": {"Ni 3d": 33, "Ru 4d": 33, "Sc 3d": 22, "the rest": 12}, "states_at_the_fermi_level_per_eV_per_atom_of_its_element": {"Sc 3d": 0.55, "Ni 3d": 0.8, "Ru 4d": 0.8}}, "structure": {"cell": {"a": 4.893, "b": 4.953, "c": 7.326}, "sites": [["Sc", "4e", 0, 0.25, 0.6268], ["Ni", "4c", 0.25, 0.25, 0.25], ["Ru", "4a", 0, 0, 0]], "relaxed_in": "r²SCAN", "starting_structure": "a calculated one, made by putting other elements into a structure from the Materials Project or the Crystallography Open Database and relaxing it with the learned potential PET-OMat"}, "ground_state": {"method": "r²SCAN", "program": "our DFT code", "energy_above_hull_meV_per_atom": 0, "magnetic_order": "none"}, "notes_on_the_results": {"notes": ["Within 1.5 eV of the Fermi level the density of states, per eV and atom and averaged over about 0.1 eV, is highest (1.79) at −1.20 eV. Within 1.5 eV of the Fermi level it is lowest (0.57) at +1.25 eV."]}, "run_times": {"this_property": ["Our DFT code, r²SCAN single point with density of states (6 atoms, 10×10×10 k-mesh, 18×18×18 k-mesh for the density of states): 23 s on 16 vCPUs (AMD EPYC)."]}}